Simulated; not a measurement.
{"formula": "HfFe2Pd8", "space_group": "C2/m", "property": "Bader charges", "method": {"name": "r²SCAN, with Bader's analysis of the density", "program": "our DFT code", "known_error": "In our tests on over 100 crystals, our DFT code's and VASP's mean charges of an element differed by 0.01 e in the median, and by about 0.3 e at most, in perchlorates, where our DFT code's match a calculation with all the electrons."}, "notes": ["Sites are numbered by element in the order of the structure's list, and are given only where an element's atoms differ by 0.05 e or more.", "A Bader charge is not an oxidation state: in a salt it's usually smaller, and in an alloy it also counts how the atoms share the space.", "Our own script averages the atoms' charges, and gives any maximum of the density on a bond between two like atoms of a non-metal or metalloid to those atoms.", "Electrons between the atoms, as in an electride, count as an atom's unless the density has a maximum there.", "The values leave out spin–orbit coupling.", "The remaining notes are on the crystal's structure and ground state.", "r²SCAN puts the magnetic metals Cr, Fe and Co too low in energy beside many of their compounds, so one that has been made can seem unstable, most of all where that element is among its competing phases.", "r²SCAN can give a metal moments that are too large, or that the real one lacks, and can choose the wrong order."], "values": {"mean_charges_e": {"Hf": 1.86, "Fe": 0.77, "Pd": -0.43}, "charges_of_unlike_sites_e": {"Pd1": -0.42, "Pd2": -0.39, "Pd3": -0.49, "Pd4": -0.4}, "mean_basin_volumes_Å3": {"Hf": 12.2, "Fe": 10.9, "Pd": 16.3}}, "structure": {"cell": {"a": 13.867, "b": 3.981, "c": 6.258, "beta": 107.85}, "sites": [["Hf", "2a", 0, 0, 0], ["Fe", "4i", 0.2776, 0, 0.3493], ["Pd", "4i", 0.1037, 0, 0.4616], ["Pd", "4i", 0.1819, 0, 0.9204], ["Pd", "4i", 0.3554, 0, 0.7998], ["Pd", "4i", 0.4563, 0, 0.2724]], "relaxed_in": "r²SCAN", "starting_structure": "a calculated one from the Alexandria database"}, "ground_state": {"method": "r²SCAN", "program": "our DFT code", "energy_above_hull_meV_per_atom": 49, "magnetic_order": "ferromagnetic"}, "run_times": {"this_property": ["Our DFT code, r²SCAN single point with Bader charges (11 atoms, 640 k-points, spin-polarised): 66 s on 16 vCPUs (AMD EPYC)."]}}